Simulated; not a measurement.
{"title": "Mo dissolved in Hf", "series": ["Guests in Hf, on the host's site", "Mo in elemental metals, on the host's site"], "method": "Plane-wave PAW DFT in our DFT code, in a neutral periodic cell of the ideal crystal, of fixed size, at 0 K, with no zero-point energy or spin–orbit coupling. The learned potential PET-MAD-S 1.6 proposed starting structures, and gives none of the values. r²SCAN relaxed them with quicker settings: a 2×2×2 k-mesh, a smearing of 0.2 eV, coarser grids, larger cores for a host's late metals, and plane waves that fade out around 390 eV. r²SCAN's energies are single points at those structures, on a 5×5×5 mesh (interpolated from a coarser one) with that cutoff at 450 eV and a search for lower electronic and magnetic states, and are extrapolated from a smearing of 0.1 eV to none. PBEsol, RPBE and optB86b-vdW gave single points on the coarse mesh, with spin only where r²SCAN has moments and with those structures stretched to each one's own lattice, and take r²SCAN's correction for the mesh.", "definitions": "A solution energy is that of putting one guest atom in the crystal, and is positive where that costs energy. The guest comes from body-centred cubic Mo. A removed host atom joins the host. A relaxation volume is by how much the defect would swell the crystal at a fixed shape (which the bulk modulus also assumes), from the cell's pressure. The strain energy is roughly what that swelling would take off the solution energy, and hasn't been taken off. A route's highest saddle includes the making of any vacancy, and so is its activation energy in equilibrium, along its easiest direction. Routes and sites that aren't listed aren't compared, and may be lower.", "known_errors": "These solution energies haven't been checked against measurements. In metals, solutes' activation energies by vacancies were on average 6% off the measured ones, and their differences 74%. That misses our mark for the differences. In tests, a final mesh 1.6 times as dense moved 9 solution energies by 0.03 eV on average (0.9% of their size, and 0.06 eV at most). Cells of twice the size moved 15 solution energies by 0.05 eV on average (1.4% of their size, and 0.19 eV at most). VASP in our DFT code's place moved 9 solution energies by 0.01 eV on average (0.3% of their size, and 0.03 eV at most).", "host": {"name": "Hf", "structure": "hexagonal close-packed", "space_group": "P6_3/mmc (194)", "r²SCAN lattice constants, Å": [3.199, 3.199, 5.047], "r²SCAN bulk modulus, GPa": 110, "supercell": "96 sites, at least 12.79 Å from their images"}, "sites": {"on the Hf site": {"solution energy, eV": {"r²SCAN": 1.11, "PBEsol": 1.06, "RPBE": 1.04, "optB86b-vdW": 1.01}, "agreement": "r²SCAN, PBEsol, RPBE and optB86b-vdW put it from 1.01 to 1.11 eV, a spread of 9% of r²SCAN's value.", "in r²SCAN": {"guest's nearest atoms' distances, Å": {"Hf": [2.87, 2.88, 2.97, 2.97, 2.99, 2.99, 3.18, 3.23, 3.31, 3.31, 3.46, 3.48]}, "guest's moment, μB": 0.0, "relaxation volume, Å³": -6.9, "those distances in the perfect crystal, Å": {"Hf": [3.13, 3.13, 3.13, 3.13, 3.13, 3.13, 3.2, 3.2, 3.2, 3.2, 3.2, 3.2]}, "guest's distance from the site, Å": 0.39, "largest move of a host atom, Å": 0.09, "strain energy of the fixed cell, eV": 0.01, "atoms around the guest (x y z from it, Å)": "Hf 1.59 -2.39 0.00; Hf -1.62 -2.38 0.00; Hf 1.56 -0.50 -2.48; Hf 1.56 -0.50 2.48; Hf -1.60 -0.49 -2.48; Hf -1.60 -0.49 2.48; Hf 3.15 0.42 0.00; Hf -3.21 0.42 0.00; Hf -0.02 2.18 -2.49; Hf -0.02 2.18 2.49; Hf 1.58 3.07 0.00; Hf -1.63 3.08 0.00"}}}, "compared": {"each route's highest saddle over the guest on its lowest site, eV": {"by vacancies": {"r²SCAN": 3.04, "PBEsol": 2.86, "RPBE": 2.73, "optB86b-vdW": 2.81}}}, "run_times": ["r²SCAN relaxation of the perfect supercell, in our DFT code (96 atoms): 105 s on 16 vCPUs (AMD EPYC).", "r²SCAN single points at the full cutoff, on the fine mesh with a search for lower electronic states, and on the coarse mesh, in our DFT code, 2 runs (96 atoms): 726 to 2,262 s each on 32 vCPUs (AMD EPYC, Intel Xeon).", "single points in PBEsol, RPBE, optB86b-vdW, in our DFT code, 2 runs (96 atoms): 351 to 854 s each on 8 vCPUs (AMD EPYC, AMD EPYC 9755).", "relaxations of a reference crystal or molecule in each functional, in our DFT code, 4 runs (1 to 2 atoms): 5 to 24 s each on 8 vCPUs (AMD EPYC).", "a search for single sites' forms with the learned potential PET-MAD-S 1.6, which only proposes structures (96 atoms): 60 s on 4 vCPUs (Intel Xeon).", "r²SCAN relaxations of one site, in our DFT code (96 atoms): 2,292 s on 8 vCPUs (Intel Xeon)."]}